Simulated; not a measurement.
{"formula": "Mg2Co5GaSi2", "space_group": "P4/mbm", "property": "magnetic ground state among collinear orders", "method": {"name": "r²SCAN", "program": "dft", "known_error": "On metals of V to Ni other than oxides and halides in our tests, it told rightly whether a magnet has a net moment or is an antiferromagnet in 82 of 96, made strong magnets' net moments 14% too large on average, and gave moments to 13 of 22 that have no magnetic order. Its competing phases and elements may have used any of our builds. Put on one zero, their energies agreed within 0.13 meV per atom in nine of ten, but about one magnetic run in fifty ended in another state."}, "notes": ["The moments are spins alone, and a site's is that within a sphere whose radius is about 0.4 of its atom's shortest bond.", "A label such as Co1 counts that element's sites, in the structure's order.", "r²SCAN puts the magnetic metals Cr, Fe and Co too low in energy beside many of their compounds, so one that has been made can seem unstable, most of all where that element is among its competing phases.", "Plain r²SCAN's moments in the antiferromagnetic metals that we tested were about right where the measured ones are large, but 1 to 2 μB too high where those are about 2 μB or less. Plain r²SCAN also gives moments, small or large, to many metals that have no magnetic order."], "caution": "Some of these results are doubtful; see the notes after them.", "structure": {"cell": {"a": 9.159, "c": 3.004}, "sites": [["Mg", "4g", 0.1712, 0.6712, 0], ["Co", "2c", 0, 0.5, 0.5], ["Co", "8j", 0.0698, 0.2023, 0.5], ["Ga", "2a", 0, 0, 0], ["Si", "4g", 0.3722, 0.8722, 0]], "relaxed_in": "r²SCAN", "starting_structure": "a calculated one from the Alexandria database"}, "values": {"magnetic_order": "antiferromagnetic", "kind_of_order_is_decided_in_this_method": false, "net_moment_μB_per_formula_unit": 0.0, "site_moments_μB": {"Co1": [0.67, -0.67], "Co2": [0.82, -0.82], "Si": [0.04, -0.04]}, "list_of_orders": [{"order": "the ground state's order (spins opposed in all of the Co2–Co2 pairs at 2.77 Å, none of the Co1–Co2 pairs at 2.79 Å and all of the Co1–Co1 pairs at 6.46 Å)", "energy_meV_per_magnetic_atom": -30}, {"order": "spins opposed in all of the Co2–Co2 pairs at 2.77 Å, half of the Co1–Co2 pairs at 2.79 Å and none of the Co1–Co1 pairs at 6.46 Å", "energy_meV_per_magnetic_atom": -28}, {"order": "spins opposed in all of the Co2–Co2 pairs at 2.77 Å, half of the Co1–Co2 pairs at 2.79 Å and all of the Co1–Co1 pairs at 6.46 Å", "energy_meV_per_magnetic_atom": -28}, {"order": "parallel spins (0.4 μB on Co)", "energy_meV_per_magnetic_atom": 0}]}, "ground_state": {"method": "r²SCAN", "program": "dft", "energy_above_hull_meV_per_atom": 102}, "notes_on_the_results": {"notes": ["By their coarse meshes of k-points, the list's energies can be several meV off.", "The magnetic order is undecided, since the lowest states are too close to rank with confidence. One of them has a net moment of 0.4 μB per formula unit, and the values are for another. Spins are opposed in all of the Co2–Co2 pairs at 2.77 Å and in none of the Co1–Co2 pairs at 2.80 Å.", "This is the lowest state found from 79 collinear starts. The list's distances and energies, per Co, are from rougher runs with fewer k-points, on the structure relaxed from parallel spins. With the two compared states relaxed and with the full k-points, this state lies 32 meV per Co below parallel spins. The list leaves out further states, from −24 up."]}}